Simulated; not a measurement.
{"formula": "Ta4W3Mn", "space_group": "P4/mmm", "property": "relaxed structure and formation energy", "method": {"name": "r²SCAN", "program": "dft", "known_error": "On alloys and other crystals with few anions or none in our tests, it missed measured formation enthalpies by 0.05 eV per atom and volumes by 1.5% on average. Its competing phases and elements may have used any of our builds. Put on one zero, their energies agreed within 0.13 meV per atom in nine of ten, but about one magnetic run in fifty ended in another state."}, "notes": ["A learned potential took the relaxation's first steps, and DFT finished it. No distortion of lower symmetry was looked for, except any that an order of spins or orbitals brings, so the crystal may be unstable against one.", "The values with spin–orbit coupling rest on a further run, with no atom moved. All the others leave it out.", "The hull is built from a list of measured and predicted phases of these elements, in the same method. Most of those were relaxed by a learned potential and then loosely by DFT, which in a few left the potential's cell as it was.", "In our tests the cohesive energies of 22 transition metals missed by 0.4 eV per atom on average, and a compound carries its elements' errors in proportion.", "The states at the Fermi level are averaged over about 0.1 eV.", "A label such as Ta1 counts that element's sites, in the structure's order.", "The formation energy is relative to bcc Ta, bcc W and antiferromagnetic δ-Mn (lower in r²SCAN than its usual form).", "Our list of phases has no other structure of this formula, so none was compared."], "values": {"formation_energy_eV_per_atom": -0.076, "energy_above_hull_meV_per_atom": 37, "cohesive_energy_eV_per_atom": 7.45, "band_gap_eV": 0.0, "states_at_fermi_level_per_eV_per_atom": 0.51, "unenhanced_sommerfeld_coefficient_mJ_per_K2_per_mol_of_atoms": 1.21, "density_g_per_cm3": 17.04, "volume_Å3_per_atom": 16.2, "magnetic_order": "none", "formation_energy_with_spin_orbit_eV_per_atom": -0.078, "band_gap_with_spin_orbit_eV": 0.0, "states_at_fermi_level_with_spin_orbit_per_eV_per_atom": 0.49, "dimensions_of_bonding": 3, "is_polar": false, "nearest_neighbours_Å": {"Ta–Mn": 2.7, "Ta–W": 2.77}, "neighbours": {"Ta1": "8 W (4 at 2.77 and 4 at 2.78 Å) and 6 Ta (4 at 3.18, 1 at 3.26 and 1 at 3.28 Å)", "Ta2": "4 Mn at 2.70 Å, 4 W at 2.78 Å and 6 Ta (1 at 2.99, 4 at 3.18 and 1 at 3.26 Å)", "W1": "8 Ta at 2.78 Å and 6 W (4 at 3.18 and 2 at 3.26 Å)", "W2": "8 Ta (4 at 2.77 and 4 at 2.78 Å), 1 Mn at 3.13 Å and 5 W (4 at 3.18 and 1 at 3.26 Å)", "Mn": "8 Ta at 2.70 Å, 2 W at 3.13 Å and 4 Mn at 3.18 Å"}, "lowest_mixture_of_other_formulas": [{"formula": "TaW", "space_group": "Imma", "share_of_atoms": 0.75, "formation_energy_eV_per_atom": -0.107, "structure_is_from": "OQMD"}, {"formula": "TaMn", "space_group": "Pm-3m", "share_of_atoms": 0.25, "formation_energy_eV_per_atom": -0.131, "structure_is_by_analogy": true}], "energy_above_that_mixture_meV_per_atom": 37}, "structure": {"cell": {"a": 3.183, "c": 12.789}, "sites": [["Ta", "2g", 0, 0, 0.1282], ["Ta", "2g", 0, 0, 0.383], ["W", "1c", 0.5, 0.5, 0], ["W", "2h", 0.5, 0.5, 0.255], ["Mn", "1d", 0.5, 0.5, 0.5]], "relaxed_in": "r²SCAN", "before_relaxation": {"source": "a calculated one from the Alexandria database", "space_group": "P4/mmm", "cell": {"a": 3.201, "c": 12.846}, "sites": [["Ta", "2g", 0, 0, 0.1283], ["Ta", "2g", 0, 0, 0.3829], ["W", "1c", 0.5, 0.5, 0], ["W", "2h", 0.5, 0.5, 0.2553], ["Mn", "1d", 0.5, 0.5, 0.5]]}}, "notes_on_the_results": {"notes": ["No lower state came from starting with parallel or opposed spins. The first, coarse run had moments, which died in the relaxation."]}, "run_times": {"relaxation_and_ground_state": ["The learned potential PET-OMat, first guess at the structure, which DFT may not use (8 atoms): 7 s on 4 vCPUs (Intel Xeon).", "r²SCAN single point, 2 runs (8 atoms, spin-polarised): 14 s (64 k-points) and 27 s (256 k-points, light settings) on 4 vCPUs (AMD EPYC).", "r²SCAN relaxation, 4 runs (8 atoms): from 10 s (256 k-points, spin-polarised, 4 steps) to 16 s (256 k-points, spin-polarised, 7 steps) on 16 vCPUs (AMD EPYC), summing to 51 s.", "r²SCAN single point, 12 runs: from 7 s (8 atoms, 256 k-points, light settings) to 54 s (16 atoms, 128 k-points, spin-polarised, light settings) on 4 vCPUs (AMD EPYC), summing to 4.8 min.", "r²SCAN single point, 3 runs (spin-polarised, light settings): from 14 s (16 atoms, 128 k-points) to 46 s (32 atoms, 64 k-points) on 16 vCPUs (AMD EPYC), summing to 74 s.", "r²SCAN single point with band energies (8 atoms, 324 k-points, bands at 198 k-points): 8 s on 16 vCPUs (AMD EPYC).", "r²SCAN single point with density of states (8 atoms, 243 k-points, 1,944-point k-mesh for the density of states): 13 s on 4 vCPUs (AMD EPYC).", "r²SCAN+SOC single point with density of states (8 atoms, 243 k-points, 1,944-point k-mesh for the density of states): 23 s on 16 vCPUs (AMD EPYC).", "Together these used 65 vCPU-minutes."]}}